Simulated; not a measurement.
{"formula": "Sr2AmRuO6", "space_group": "P2_1/c", "property": "Bader charges", "method": {"name": "r²SCAN, with Bader's analysis of the density", "program": "our DFT code", "known_error": "In our tests on over 100 crystals, our DFT code's and VASP's mean charges of an element differed by 0.01 e in the median, and by about 0.3 e at most, in perchlorates, where our DFT code's match a calculation with all the electrons."}, "notes": ["A Bader charge is not an oxidation state: in a salt it's usually smaller, and in an alloy it also counts how the atoms share the space.", "Our own script averages the atoms' charges, and gives any maximum of the density on a bond between two like atoms of a non-metal or metalloid to those atoms.", "Electrons between the atoms, as in an electride, count as an atom's unless the density has a maximum there.", "The values leave out spin–orbit coupling.", "The remaining notes are on the crystal's structure and ground state.", "Nearly all the compounds of Am from which the hull is built are copies of like elements' compounds, so a missing competing phase is likelier than usual.", "A partly filled 5f shell has several states in r²SCAN, and a calculation can end in one that is up to 0.1 eV per atom above the lowest, with another gap and another ranking of the magnetic orders. In our tests against measurement, r²SCAN bound trivalent americium too weakly, by about 0.8 eV for each Am atom, and tetravalent by 0.4. So it can make americium divalent where it really isn't.", "The ground state's moments on americium are the spins alone, without the orbital moments that spin–orbit coupling brings. In trivalent americium, the usual kind, the orbital moment cancels the spin, so americium may really have no moment.", "r²SCAN puts the filled 5f levels of americium too high and the empty ones too low, which can close a gap, and then makes its magnetic order unreliable.", "Without a U, r²SCAN can turn an insulating oxide or halide with moments into a metal.", "The magnetic orders were compared without spin–orbit coupling, which is strong on Ru, and can change which is lowest.", "r²SCAN can give a metal moments that are too large, or that the real one lacks, and can choose the wrong order."], "values": {"mean_charges_e": {"Sr": 1.62, "Am": 2.18, "Ru": 1.93, "O": -1.22}, "mean_basin_volumes_Å3": {"Sr": 16.4, "Am": 15.6, "Ru": 10.5, "O": 13.3}}, "structure": {"cell": {"a": 5.773, "b": 5.877, "c": 9.958, "beta": 124.69}, "sites": [["Sr", "4e", 0.2613, 0.0397, 0.751], ["Am", "2a", 0, 0, 0], ["Ru", "2d", 0.5, 0, 0.5], ["O", "4e", 0.1848, 0.0197, 0.263], ["O", "4e", 0.2742, 0.6964, 0.0428], ["O", "4e", 0.3424, 0.2251, 0.0421]], "relaxed_in": "r²SCAN", "starting_structure": "a guess, made by putting other elements into another crystal's structure, with its cell estimated from like compounds, by learned potentials and a fit to DFT's volumes"}, "ground_state": {"method": "r²SCAN", "program": "our DFT code", "energy_above_hull_meV_per_atom": 8, "magnetic_order": "ferrimagnetic"}, "notes_on_the_results": {"notes": ["The remaining notes are on the crystal's structure and ground state.", "Spin–orbit coupling takes the ground state's density of states at the Fermi level from 0.09 to 0.13 per eV per atom."]}, "run_times": {"this_property": ["Our DFT code, r²SCAN single point with Bader charges (20 atoms, 336 k-points, spin-polarised): 1.8 min on 16 vCPUs (Intel Xeon)."]}}